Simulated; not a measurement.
{"formula": "Zr5In3", "space_group": "Fmmm", "property": "electric field gradients and quadrupole couplings", "method": {"name": "r²SCAN", "program": "dft", "known_error": "In our tests on 74 crystals, none a known magnet or with a U, 83 quadrupole couplings lay typically 10% from the measured ones, but small ones can be far off, and in four salts with nearly degenerate d orbitals Fe's Mössbauer splittings were mostly 1.6 to 3 times too large."}, "notes": ["The gradients are for atoms at rest. Vzz is the tensor's principal value of largest size. A coupling is the size of eQVzz/h, for the isotope's tabulated quadrupole moment Q (Stone, IAEA, INDC(NDS)-0833, 2021). A site's number counts its element's sites in the structure's order.", "Spin–orbit coupling is left out, which can move the gradients at and beside In. In our tests it moved some heavy elements' by next to nothing, and Bi's in Bi₂Se₃ by over half.", "The gradients are those of the magnetic state, whose order, uneven filling of the orbitals or slight distortion can give a site a gradient or an asymmetry that the structure's symmetry forbids. Where it makes a site's atoms differ, the largest is given. An NQR line leaves out the hyperfine field of that order, which would split it."], "caution": "Some of these results are doubtful; see the notes after them.", "structure": {"cell": {"a": 6.558, "b": 8.284, "c": 13.163}, "sites": [["Zr", "4a", 0, 0, 0], ["Zr", "16j", 0.25, 0.25, 0.1248], ["In", "4b", 0, 0, 0.5], ["In", "8i", 0, 0, 0.2442]], "relaxed_in": "r²SCAN", "starting_structure": "a calculated one from the Alexandria database"}, "values": {"sites": {"Zr1": {"Vzz_1e21_V_per_m2": -2.64, "asymmetry": 0.94, "isotope": "91Zr", "quadrupole_coupling_size_MHz": 11.2, "highest_NQR_line_MHz": 3.0}, "Zr2": {"Vzz_1e21_V_per_m2": 5.29, "asymmetry": 0.03, "isotope": "91Zr", "quadrupole_coupling_size_MHz": 22.5, "highest_NQR_line_MHz": 6.76}, "In1": {"Vzz_1e21_V_per_m2": 12.4, "asymmetry": 0.72, "Vzz_axis": "along c (towards a neighbouring In)", "isotope": "115In", "quadrupole_coupling_size_MHz": 231, "highest_NQR_line_MHz": 36.8}, "In2": {"Vzz_1e21_V_per_m2": 9.14, "asymmetry": 0.94, "Vzz_axis": "along a (towards a neighbouring In)", "isotope": "115In", "quadrupole_coupling_size_MHz": 171, "highest_NQR_line_MHz": 26.3}}}, "ground_state": {"method": "r²SCAN", "program": "dft", "energy_above_hull_meV_per_atom": 66, "magnetic_order": "antiferromagnetic", "kind_of_order_is_decided_in_this_method": false}, "notes_on_the_results": {"notes": ["By Löwdin's projections, In1's p orbital along the axis of Vzz holds 0.71 electrons, and the two across it 0.92 each on average; In2's p orbital along the axis of Vzz holds 0.74 electrons, and the two across it 0.87 each on average. These counts move charge from anions to cations, so they compare only between sites with like neighbours, and to about 0.03 electron. In our tests such counts followed large changes of a gradient, but not always those of about 10%.", "At Zr1 and Zr2, a coarser mesh of k-points may change the gradient by up to a quarter, or by 0.04 × 10²¹ V/m² where it is small.", "Where the asymmetry is near 1, Vzz's sign and axis say little.", "The remaining notes are on the crystal's structure and ground state.", "The crystal lies 66 meV per atom above another structure of this formula, one built by analogy with a form of Zr₅Al₃, in space group I4/mcm.", "The magnetic order is undecided, since the lowest states are too close to rank with confidence. DFT often gives a metal weak moments that the real one lacks, so this one's may not be real."]}, "run_times": {"this_property": ["r²SCAN single point with electric field gradients, 2 runs (16 atoms, spin-polarised): 6.0 min (336 k-points) and 9.3 min (576 k-points) on 16 vCPUs (Intel Xeon).", "r²SCAN single point (16 atoms, 256 k-points, spin-polarised): 6.3 min on 16 vCPUs (Intel Xeon).", "Together these used 5.8 vCPU-hours."]}}